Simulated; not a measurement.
{"formula": "Pr5Sn3", "space_group": "P6_3/mcm", "property": "surface energy and work function", "of": {"face": "(0 0 0 1)", "terminations": ["Pr3Sn3, with 2 Pr at 1.74 Å beneath it as cut", "2 Pr, with Pr3Sn3 at 1.74 Å beneath it as cut"]}, "method": {"name": "r²SCAN on a slab", "program": "our DFT code", "known_error": "In our r²SCAN tests on four faces of Fe and Ni, work functions were 0.25 to 1.0 eV too low, and Fe's mean surface energy matched measurement; other magnets' are untested."}, "notes": ["The slab was started in the crystal's magnetic order, and no other was tried at the face.", "The surface stress is rough: in our test on one face of a metal, it went from 0.8 to 1.9 N/m with the mesh and the thickness.", "The cut breaks 18.4 Pr–Pr (3.47 to 4.15 Å) and 15.8 Pr–Sn (3.37 to 3.75 Å) bonds per nm², for the two new faces together.", "The slab's two sides differ, so its energy and stress are their means, and any pair of numbers is in the order of the terminations.", "The slab is bare and stoichiometric. A learned potential (PET-OMat) chose its cut and starting positions, from which r²SCAN relaxed it, with its middle held. A reconstruction may have been missed, and no other thickness was tried.", "The values leave out spin–orbit coupling.", "The remaining notes are on the crystal's structure and ground state.", "Pr is calculated as trivalent, with its 4f electrons held in the core, so their moment and levels are left out. Its PAW file is pslibrary's, regenerated with an added f projector that was set by agreement with VASP.", "The ground state's values with spin–orbit coupling are our DFT code's without it, plus the changes that VASP finds in r²SCAN, since our DFT code can't add it with our PAW files that hold 4f electrons in the core."], "caution": "The crystal's structure or ground state is in some doubt; see the notes after the results.", "values": {"mean_surface_energy_J_per_m2": 0.86, "work_function_eV": [3.45, 2.32], "mean_tensile_surface_stress_averaged_over_directions_N_per_m": 0.0, "outer_atoms_move_out_from_slab_middle_A": [{"Pr": -0.11, "Sn": -0.22}, {"Pr": -0.13}]}, "structure": {"cell": {"a": 9.372, "c": 6.945}, "sites": [["Pr", "4d", "1/3", "2/3", 0], ["Pr", "6g", 0.2432, 0, 0.25], ["Sn", "6g", 0.6067, 0, 0.25]], "relaxed_in": "r²SCAN", "starting_structure": "a calculated one from the Materials Project", "slab": {"atoms": 32, "thickness_A": 13.9, "surface_cell": {"a": 9.37, "b": 9.37, "gamma": 120.0}}}, "ground_state": {"method": "r²SCAN", "program": "our DFT code", "energy_above_hull_meV_per_atom": 0, "magnetic_order_without_4f_moments": "ferromagnetic", "kind_of_order_is_decided_in_this_method": false}, "notes_on_the_results": {"notes": ["Another cut of this face gives 0.83 J/m².", "The remaining notes are on the crystal's structure and ground state.", "DFT often gives a metal weak moments, outside its 4f shells, that the real one lacks, so this one's may not be real. In the real crystal, ordered 4f spins can induce such weak moments, and set their order."]}, "run_times": {"this_property": ["The learned potential PET-OMat, first guess at the structure, which DFT may not use (16 atoms): 7 s on 4 vCPUs (Intel Xeon).", "The learned potential PET-OMat, screening and relaxations of candidate slabs, 3 runs (at most 96 atoms): from 58 s (1 face) to 4.6 min (12 faces) on 16 vCPUs (AMD EPYC), summing to 6.8 min.", "Our DFT code, r²SCAN relaxation in a fixed cell (32 atoms, 16 k-points, spin-polarised, cell with vacuum, 7 steps): 7.5 min on 4 vCPUs (AMD EPYC 9R45).", "Our DFT code, r²SCAN relaxation in a fixed cell, 2 runs (32 atoms, spin-polarised, cell with vacuum): 1.9 min (16 k-points, 11 steps) and 6.3 min (24 k-points, 7 steps) on 16 vCPUs.", "Our DFT code, r²SCAN single point, 2 runs (spin-polarised): 2.2 min (16 atoms, 384 k-points) and 2.4 min (32 atoms, 36 k-points, cell with vacuum) on 16 vCPUs (AMD EPYC).", "Our DFT code, r²SCAN single point (16 atoms, 360 k-points, spin-polarised): 4.8 min on 4 vCPUs (Intel Xeon Platinum 8488C).", "Our DFT code, r²SCAN single point, 2 runs (32 atoms, spin-polarised, cell with vacuum): 6 s (36 k-points) and 12 s (48 k-points) on one H100 GPU.", "Our DFT code, r²SCAN relaxation in a fixed cell, 3 runs (32 atoms, spin-polarised, cell with vacuum): from 2.6 min (16 k-points, 4 steps) to 12 min (16 k-points, 10 steps) on 16 vCPUs (AMD EPYC), summing to 18 min.", "Our DFT code, r²SCAN single point, 4 runs (spin-polarised): from 2.3 min (32 atoms, 30 k-points, cell with vacuum) to 20 min (32 atoms, 48 k-points, cell with vacuum) on 16 vCPUs (AMD EPYC), summing to 35 min.", "Together these used 20 vCPU-hours and 17 s of an H100.", "These runs were for 6 cuts of its faces together."]}}